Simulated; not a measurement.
{"formula": "Y4ZnN2S", "space_group": "P-6m2", "property": "band gap", "method": {"name": "HSE06, without phonons or spin–orbit coupling", "program": "dft", "known_error": "In our tests HSE06 closed several narrow gaps, of up to 0.3 eV, and an optical one of 0.75 eV. A zero can also be false where the real crystal has a lower symmetry."}, "notes": ["The calculation keeps the crystal's symmetry, so it could miss a gap that needs orbitals or charges to order, or atoms to pair."], "structure": {"cell": {"a": 3.587, "c": 13.501}, "sites": [["Y", "2g", 0, 0, 0.36], ["Y", "2h", "1/3", "2/3", 0.163], ["Zn", "1a", 0, 0, 0], ["N", "2i", "2/3", "1/3", 0.2706], ["S", "1d", "1/3", "2/3", 0.5]], "relaxed_in": "r²SCAN", "starting_structure": "a calculated one from the Open Quantum Materials Database"}, "values": {"band_gap_eV": 0.0}, "ground_state": {"method": "r²SCAN", "program": "dft", "energy_above_hull_meV_per_atom": 113, "band_gap_eV": 0.0, "magnetic_order": "none"}, "run_times": {"this_property": ["HSE06 single point with band energies (8 atoms, 128 k-points, bands at 3 k-points): 41 s on 16 vCPUs (Intel Xeon)."]}}